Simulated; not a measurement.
{"formula": "Y2AuZn3", "space_group": "Fmmm", "property": "relaxed structure and formation energy", "method": {"name": "r²SCAN", "program": "our DFT code", "known_error": "On alloys and other crystals with few anions or none in our tests, it missed measured formation enthalpies by 0.05 eV per atom and volumes by 1.5% on average. Its competing phases and elements may have used any of our builds. Put on one zero, their energies agreed within 0.13 meV per atom in nine of ten, but about one magnetic run in fifty ended in another state."}, "notes": ["A learned potential took the relaxation's first steps, and DFT finished it. No distortion of lower symmetry was looked for, except any that an order of spins or orbitals brings, so the crystal may be unstable against one.", "The values with spin–orbit coupling rest on a further run, with no atom moved. All the others leave it out. In our tests on six compounds, our DFT code and VASP differed by 0.01 eV per atom on average in the coupling's effect on the formation energy.", "The hull is built from a list of measured and predicted phases of these elements, in the same method. Most of those were relaxed by a learned potential and then loosely by DFT, which in a few left the potential's cell as it was.", "In our tests the cohesive energies of 22 transition metals missed by 0.4 eV per atom on average, and a compound carries its elements' errors in proportion.", "The states at the Fermi level are averaged over about 0.1 eV.", "A label such as Y1 counts that element's sites, in the structure's order.", "The formation energy is relative to hcp Y (ferromagnetic in r²SCAN, unlike the real metal; the moments lower that metal by about 40 meV per Y atom), fcc Au and hcp Zn.", "Our list of phases has no other structure of this formula, so none was compared."], "values": {"formation_energy_eV_per_atom": -0.588, "energy_above_hull_meV_per_atom": 13, "cohesive_energy_eV_per_atom": 3.27, "band_gap_eV": 0.0, "states_at_fermi_level_per_eV_per_atom": 0.59, "unenhanced_sommerfeld_coefficient_mJ_per_K2_per_mol_of_atoms": 1.39, "density_g_per_cm3": 7.81, "volume_Å3_per_atom": 20.24, "magnetic_order": "none", "formation_energy_with_spin_orbit_eV_per_atom": -0.603, "band_gap_with_spin_orbit_eV": 0.0, "states_at_fermi_level_with_spin_orbit_per_eV_per_atom": 0.58, "dimensions_of_bonding": 3, "is_polar": false, "nearest_neighbours_Å": {"Zn–Zn": 2.53, "Au–Zn": 2.63, "Y–Zn": 3.1, "Y–Au": 3.11}, "neighbours": {"Y1": "4 Au at 3.12 Å, 8 Zn (4 at 3.14 and 4 at 3.15 Å) and 2 Y at 3.51 Å", "Y2": "10 Zn (6 at 3.10 and 4 at 3.12 Å), 2 Au at 3.11 Å and 2 Y at 3.44 and 3.58 Å", "Au": "3 Zn at 2.63 Å and 6 Y (2 at 3.11 and 4 at 3.12 Å)", "Zn1": "2 Zn at 2.53 Å, 1 Au at 2.63 Å and 6 Y (2 at 3.10 and 4 at 3.14 Å)", "Zn2": "2 Zn at 2.53 Å, 1 Au at 2.63 Å and 6 Y (2 at 3.10, 2 at 3.12 and 2 at 3.15 Å)"}, "lowest_mixture_of_other_formulas": [{"formula": "YZn2", "space_group": "Imma", "share_of_atoms": 0.5, "formation_energy_eV_per_atom": -0.453, "structure_is_by_analogy": true}, {"formula": "YAuZn", "space_group": "Pnma", "share_of_atoms": 0.5, "formation_energy_eV_per_atom": -0.749, "structure_is_by_analogy": true}], "energy_above_that_mixture_meV_per_atom": 13}, "structure": {"cell": {"a": 7.027, "b": 8.916, "c": 15.504}, "sites": [["Y", "8f", 0.25, 0.25, 0.25], ["Y", "8g", 0.2451, 0, 0], ["Au", "8i", 0, 0, 0.1671], ["Zn", "8i", 0, 0, 0.3368], ["Zn", "16m", 0, 0.2454, 0.4184]], "relaxed_in": "r²SCAN", "before_relaxation": {"source": "a calculated one from the Alexandria database", "space_group": "Fmmm", "cell": {"a": 7.023, "b": 8.997, "c": 15.718}, "sites": [["Y", "8f", 0.25, 0.25, 0.25], ["Y", "8g", 0.2453, 0, 0], ["Au", "8i", 0, 0, 0.1674], ["Zn", "8i", 0, 0, 0.3367], ["Zn", "16m", 0, 0.2455, 0.4185]]}}, "notes_on_the_results": {"notes": ["The relaxed crystal is itself among the listed phases, one from Alexandria.", "No lower state came from starting with parallel or opposed spins."]}, "run_times": {"relaxation_and_ground_state": ["The learned potential PET-MAD, first guess at the structure, which DFT may not use (12 atoms): 19 s on 4 vCPUs (AMD EPYC).", "Our DFT code, r²SCAN single point, 6 runs (12 atoms): from 12 s (144 k-points, light settings) to 23 s (144 k-points, spin-polarised, light settings) on 4 vCPUs (AMD EPYC), summing to 1.9 min.", "Our DFT code, r²SCAN single point, 5 runs: from 10 s (12 atoms, 384 k-points) to 19 s (24 atoms, 72 k-points, spin-polarised, light settings) on 16 vCPUs (AMD EPYC), summing to 79 s.", "Our DFT code, r²SCAN relaxation, 2 runs (12 atoms): 10 s (189 k-points, 5 steps) and 19 s (384 k-points, 4 steps) on 16 vCPUs (AMD EPYC).", "Our DFT code, r²SCAN single point with band energies (12 atoms, 189 k-points, bands at 177 k-points): 17 s on 16 vCPUs (AMD EPYC).", "Our DFT code, r²SCAN single point with density of states (12 atoms, 75 k-points, 600-point k-mesh for the density of states): 12 s on 16 vCPUs (AMD EPYC).", "Our DFT code, r²SCAN+SOC single point with density of states (12 atoms, 75 k-points, 600-point k-mesh for the density of states): 26 s on 16 vCPUs (AMD EPYC).", "Together these used 52 vCPU-minutes."]}}